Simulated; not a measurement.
{"formula": "RbPdTe", "space_group": "C2/m", "property": "band gap", "method": {"name": "HSE06, without phonons or spin–orbit coupling, but for the values that name the coupling", "program": "dft", "known_error": "In our tests HSE06 closed several narrow gaps, of up to 0.3 eV, and an optical one of 0.75 eV. A zero can also be false where the real crystal has a lower symmetry."}, "notes": ["The calculation keeps the crystal's symmetry, so it could miss a gap that needs orbitals or charges to order, or atoms to pair."], "caution": "The crystal's structure or ground state is in some doubt; see the notes after the results.", "structure": {"cell": {"a": 13.425, "b": 4.625, "c": 6.536, "beta": 107.4}, "sites": [["Rb", "4i", 0.1063, 0, 0.295], ["Pd", "4i", 0.2073, 0, 0.8897], ["Te", "4i", 0.3772, 0, 0.2337]], "relaxed_in": "r²SCAN+rVV10", "starting_structure": "a guess, made by putting other elements into another crystal's structure, and relaxing or resizing it with learned potentials"}, "values": {"band_gap_eV": 0.0, "band_gap_with_spin_orbit_eV": 0.0}, "ground_state": {"method": "r²SCAN+rVV10", "program": "dft", "energy_above_hull_meV_per_atom": 33, "band_gap_eV": 0.0, "band_gap_with_spin_orbit_eV": 0.0, "magnetic_order": "none"}, "notes_on_the_results": {"notes": ["When HSE06 is made self-consistent with spin–orbit coupling, there is still no gap.", "The remaining notes are on the crystal's structure and ground state.", "Learned potentials relaxed some other structures of this formula and put them higher, and DFT didn't calculate them, so one may still be lower."]}, "run_times": {"this_property": ["HSE06 single point with band energies (6 atoms, 80 k-points, bands at 7 k-points): 9 s on 16 vCPUs (AMD EPYC).", "HSE06 single point (6 atoms, 80 k-points): 15 s on 16 vCPUs (Intel Xeon).", "r²SCAN+SOC single point with band energies (6 atoms, 128 k-points, with a search for the band edges over many further k-points): 9 s on 16 vCPUs (AMD EPYC).", "HSE06+SOC single point with band energies (6 atoms, 80 k-points, bands at 3 k-points): 4.7 min on 16 vCPUs (Intel Xeon).", "r²SCAN single point, 2 runs (6 atoms): 5 s (50 k-points) and 17 s (432 k-points) on 4 vCPUs (AMD EPYC).", "r²SCAN single point with band energies (6 atoms, 243 k-points, bands at 282 k-points): 14 s on 16 vCPUs (Intel Xeon).", "Together these used 89 vCPU-minutes."]}}